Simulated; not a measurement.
{"formula": "Rb2LiUCl6", "space_group": "Fm-3m", "property": "relaxed structure and formation energy", "method": {"name": "r²SCAN+U (U = 1 eV on uranium)", "program": "dft", "known_error": "On oxides and halides of Ce and uranium in our tests, it missed measured formation enthalpies by 0.04 eV per atom on average."}, "notes": ["A learned potential took the relaxation's first steps, and DFT finished it. No distortion of lower symmetry was looked for, except any that an order of spins or orbitals brings, so the crystal may be unstable against one.", "The values with spin–orbit coupling rest on a further run, with no atom moved and the spins started along c. All the others leave it out.", "The hull is built from a list of measured and predicted phases of these elements, in the same method. Most of those were relaxed by a learned potential and then loosely by DFT, which in a few left the potential's cell as it was.", "The energies of the metals with a U, and of O₂, F₂ and Cl₂, each have a shift that is fitted to measured formation enthalpies.", "The formation energy is relative to bcc Rb, bcc Li, uranium's fitted energy and Cl₂'s fitted energy.", "Our list of phases has no other structure of this formula, so none was compared.", "The moments on uranium are the spins alone, without the orbital moment, which opposes the spin and is usually as large or larger. The real moments on uranium, and their order, may be quite different, or they may vanish.", "Uranium has no stable isotope, so this crystal is radioactive.", "The formation energy isn't corrected for spin–orbit coupling.", "In our tests on UO₂, CeO₂ and CeF₃, the gap in r²SCAN+U was about 1 to 3 eV too narrow (against the measured gaps in Chen and Kaltsoyannis, J. Phys. Chem. C 126, 11426, 2022; Lukens et al., Chemical Science, 2023; and Itoh et al., Journal of Luminescence, 2009).", "With spin–orbit coupling a gap in r²SCAN+U is usually too narrow, so it needn't be nearer the real one than the gap without.", "r²SCAN+U can choose the wrong magnetic order, or give one to a crystal that really has none."], "caution": "Some of these results are doubtful; see the notes after them.", "values": {"formation_energy_eV_per_atom": -2.221, "energy_above_hull_meV_per_atom": 42, "band_gap_eV": 2.49, "gap_is_direct": false, "least_direct_gap_eV": 2.53, "density_g_per_cm3": 3.53, "volume_Å3_per_atom": 29.57, "magnetic_order": "ferromagnetic", "kind_of_order_is_decided_in_this_method": false, "net_moment_μB_per_formula_unit": 3.0, "band_gap_with_spin_orbit_eV": 2.18, "dimensions_of_bonding": 3, "is_polar": false, "nearest_neighbours_Å": {"Li–Cl": 2.55, "U–Cl": 2.74, "Rb–Cl": 3.74}, "neighbours": {"Rb": "12 Cl at 3.74 Å [RbCl₁₂ cuboctahedron]", "Li": "6 Cl at 2.55 Å [LiCl₆ octahedron]", "U": "6 Cl at 2.74 Å [UCl₆ octahedron]", "Cl": "1 Li at 2.55 Å, 1 U at 2.74 Å and 4 Rb at 3.74 Å"}, "lowest_mixture_of_other_formulas": [{"formula": "Rb2UCl5", "space_group": "Pnma", "share_of_atoms": 0.8, "formation_energy_eV_per_atom": -2.313, "structure_is_from": "the Materials Project"}, {"formula": "LiCl", "space_group": "Fm-3m", "share_of_atoms": 0.2, "formation_energy_eV_per_atom": -2.059, "structure_is_from": "the Materials Project"}], "energy_above_that_mixture_meV_per_atom": 42}, "structure": {"cell": {"a": 10.576}, "sites": [["Rb", "8c", 0.25, 0.25, 0.25], ["Li", "4a", 0, 0, 0], ["U", "4b", 0.5, 0.5, 0.5], ["Cl", "24e", 0.241, 0, 0]], "relaxed_in": "r²SCAN+U (U = 1 eV on uranium)", "before_relaxation": {"source": "a calculated one from the Alexandria database", "space_group": "Fm-3m", "cell": {"a": 10.663}, "sites": [["Rb", "8c", 0.25, 0.25, 0.25], ["Li", "4a", 0, 0, 0], ["U", "4b", 0.5, 0.5, 0.5], ["Cl", "24e", 0.2433, 0, 0]]}}, "notes_on_the_results": {"notes": ["Through its 6 Cl, Li shares corners with 6 U. Through its 6 Cl, U shares corners with 6 Li. That count leaves out Rb.", "The magnetic order is undecided, since the lowest states are too close to rank with confidence. The spins lie 7.5 Å or more apart and hardly couple, so they would be paramagnetic at all but the lowest temperatures.", "Occupations of the f shells' natural orbitals, out of 1 for each spin, with U = 1 eV on uranium: U, majority 1.00 × 3, 0.05 × 3, 0.00 and minority 0.04 × 3, 0.01 × 3, 0.00. These 5f orbitals are found without spin–orbit coupling, which would mix them, so the real states are combinations of them.", "The electrons with a U may settle in several states, and this is the lowest that a search found in this cell.", "The band gap is indirect, from L to Γ. Both edges of the gap belong to the majority spin. The least direct gap within one spin lies at Γ."]}, "run_times": {"relaxation_and_ground_state": ["The learned potential PET-OMat, first guess at the structure, which DFT may not use (10 atoms): 6 s on 4 vCPUs (Intel Xeon).", "r²SCAN+U single point, 12 runs: from 5 s (10 atoms, 3×3×3 k-mesh, light settings) to 30 s (20 atoms, 16 k-points, spin-polarised, light settings) on 4 vCPUs (Intel Xeon), summing to 3.4 min.", "r²SCAN+U single point (20 atoms, 64 k-points, spin-polarised): 37 s on 16 vCPUs (Intel Xeon).", "r²SCAN+U search for the lowest filling of the orbitals, 2 runs (10 atoms, 2×2×2 k-mesh, spin-polarised, light settings): 9 s each on 4 vCPUs (Intel Xeon).", "r²SCAN+U relaxation (10 atoms, 3×3×3 k-mesh, spin-polarised, 5 steps): 51 s on 4 vCPUs (Intel Xeon).", "r²SCAN+U single point with band energies, 3 runs (10 atoms, spin-polarised): from 24 s (3×3×3 k-mesh, bands at 9 k-points) to 35 s (128 k-points, bands at 20 k-points) on 4 vCPUs (Intel Xeon), summing to 84 s.", "r²SCAN+U+SOC single point with band energies (10 atoms, 3×3×3 k-mesh, bands at 9 k-points): 97 s on 4 vCPUs (Intel Xeon).", "r²SCAN+U+SOC single point with band energies (10 atoms, 3×3×3 k-mesh, with a search for the band edges over many further k-points): 99 s on 16 vCPUs (Intel Xeon).", "Together these used 67 vCPU-minutes."]}}